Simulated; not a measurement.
{"formula": "Ta5As4", "space_group": "I4/m", "property": "core-level shift in X-ray photoemission", "of": {"line": "As 3d", "reference": "arsenic, in space group 166"}, "method": {"name": "r²SCAN without spin–orbit coupling, with a core electron lifted to the Fermi level on one atom in a supercell of 27 atoms, and the valence electrons relaxed (ΔSCF). Our own script subtracts the reference crystal's result", "program": "VASP 6.6.1", "known_error": "In our tests on 43 lines of metals it missed the measured shifts by 0.3 eV on average, and Pd's and Pt's in intermetallics were about 0.6 too high."}, "notes": ["A positive shift is a higher binding energy than the reference's. The initial-state part is from the level's depth in the ground state, and the screening part is positive where the hole is screened less well than in the reference. Satellites, vibrations and surfaces are left out.", "The level's depth is from the crystal's own cell, and the screening part from two runs of the supercell with the same settings, with the hole and without. There the hole's atom is a species of its own, and the others may have softer PAW files.", "The reference was calculated at its measured structure."], "caution": "Some of these results are doubtful; see the notes after them.", "values": {"binding_energy_from_the_fermi_level_eV": 40.56, "binding_energy_shift_eV": -1.14, "initial_state_part_eV": -1.16, "screening_part_eV": 0.02, "counted_from": "the Fermi level", "reference_counted_from": "the Fermi level"}, "structure": {"cell": {"a": 9.837, "c": 3.446}, "sites": [["Ta", "2a", 0, 0, 0], ["Ta", "8h", 0.3054, 0.3686, 0], ["As", "8h", 0.0526, 0.2826, 0]], "relaxed_in": "r²SCAN", "starting_structure": "a measured one from the Crystallography Open Database"}, "ground_state": {"method": "r²SCAN", "program": "our DFT code", "energy_above_hull_meV_per_atom": 0, "magnetic_order": "none"}, "notes_on_the_results": {"notes": ["In the supercell of the reference, arsenic, the hole raises the Fermi level by 0.2 eV, so these energies may all be too low by up to that much."]}, "run_times": {"this_property": ["VASP, r²SCAN ground state with its core levels, 2 runs: 33 s (2 atoms, 5,488 k-points) and 84 s (9 atoms, 625 k-points) on 16 vCPUs.", "VASP, r²SCAN ΔSCF core-level binding energy from a ground state and a core-hole run, 2 runs: 2.6 min (32 atoms, 28 k-points) and 5.3 min (27 atoms, 4×4×4 k-mesh) on 16 vCPUs.", "Together these used 2.6 vCPU-hours.", "Its runs, timed or not, include those on its reference."]}}